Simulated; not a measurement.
{"formula": "Sr2YPt4Ga3", "space_group": "P-4m2", "property": "electric field gradients and quadrupole couplings", "method": {"name": "r²SCAN", "program": "dft", "known_error": "These runs use's own PAW data, which differ from the ground state's."}, "notes": ["The gradients are for atoms at rest. Vzz is the tensor's principal value of largest size. A coupling is the size of eQVzz/h, for the isotope's tabulated quadrupole moment Q (Stone, IAEA, INDC(NDS)-0833, 2021). A site's number counts its element's sites in the structure's order.", "Spin–orbit coupling is left out, which can move the gradients at and beside Pt. In our tests it moved some heavy elements' by next to nothing, and Bi's in Bi₂Se₃ by over half."], "caution": "Some of these results are doubtful; see the notes after them.", "values": {"sites": {"Sr": {"Vzz_1e21_V_per_m2": 2.6, "asymmetry": 0.24, "isotope": "87Sr", "quadrupole_coupling_size_MHz": 19.2, "highest_NQR_line_MHz": 3.18}, "Y": {"Vzz_1e21_V_per_m2": 6.03, "asymmetry": 0.0}, "Pt1": {"Vzz_1e21_V_per_m2": 17.5, "asymmetry": 0.0, "Vzz_axis": "along c"}, "Pt2": {"Vzz_1e21_V_per_m2": 12.2, "asymmetry": 0.0, "Vzz_axis": "along c"}, "Pt3": {"Vzz_1e21_V_per_m2": 34.9, "asymmetry": 0.54, "Vzz_axis": "at right angles to c"}, "Ga1": {"Vzz_1e21_V_per_m2": 0.34, "asymmetry": 0.0, "isotope": "69Ga", "quadrupole_coupling_size_MHz": 1.42, "highest_NQR_line_MHz": 0.71}, "Ga2": {"Vzz_1e21_V_per_m2": -4.25, "asymmetry": 0.12, "isotope": "69Ga", "quadrupole_coupling_size_MHz": 17.6, "highest_NQR_line_MHz": 8.81}}}, "structure": {"cell": {"a": 4.371, "c": 11.115}, "sites": [["Sr", "2g", 0, 0.5, 0.2723], ["Y", "1a", 0, 0, 0], ["Pt", "1c", 0.5, 0.5, 0.5], ["Pt", "1d", 0, 0, 0.5], ["Pt", "2g", 0, 0.5, 0.8455], ["Ga", "1b", 0.5, 0.5, 0], ["Ga", "2g", 0, 0.5, 0.6168]], "relaxed_in": "r²SCAN", "starting_structure": "a calculated one from the Alexandria database"}, "ground_state": {"method": "r²SCAN", "program": "dft", "energy_above_hull_meV_per_atom": 55, "magnetic_order": "none"}, "notes_on_the_results": {"notes": ["By Löwdin's projections in the DFT code, Pt1's d orbitals hold 9.04 electrons, and dxy + dx²−y² − (dxz + dyz)/2 − dz² is −0.10, with z along the axis of Vzz; Pt2's d orbitals hold 9.04 electrons, and dxy + dx²−y² − (dxz + dyz)/2 − dz² is −0.09, with z along the axis of Vzz; Pt3's d orbitals hold 9.04 electrons, and dxy + dx²−y² − (dxz + dyz)/2 − dz² is −0.03, with z along the axis of Vzz. These counts move charge from anions to cations, so they compare only between sites with like neighbours, and to about 0.03 electron. A positive imbalance makes Vzz more positive, but uneven p orbitals, which aren't counted, often outweigh it.", "The gradient at Pt1, Pt2 and Pt3 is what is left of large parts that cancel.", "At Sr, Y, Ga1 and Ga2, a coarser mesh of k-points may change the gradient by up to a quarter, or by 0.04 × 10²¹ V/m² where it is small.", "We haven't compared a gradient at Pt1, Pt2 and Pt3 with measurement, so the known error doesn't cover it."]}, "run_times": {"this_property": ["r²SCAN single point with electric field gradients (10 atoms, 1,960 k-points): 2.3 min on 4 vCPUs (Intel Xeon).", "r²SCAN single point with electric field gradients on a coarser k-mesh as a check (10 atoms, 864 k-points): 1.7 min on 4 vCPUs (Intel Xeon).", "r²SCAN single point (10 atoms, 384 k-points): 39 s on 4 vCPUs (AMD EPYC).", "Together these used 18 vCPU-minutes."]}}